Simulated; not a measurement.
{"formula": "Er2ReB6", "space_group": "Pbam", "property": "optical response and colour of a metal", "method": {"name": "r²SCAN", "program": "our DFT code", "known_error": "In our tests on 21 metals, its reflectance near 633 nm missed the measured one by 4 percentage points in the median, but by 19 to 28 in copper, TiN and AuAl₂, and in an earlier test by 38 in VN."}, "notes": ["The spectrum is that of independent particles, without local fields or spin–orbit coupling. The free electrons' damping isn't calculated, but taken as 0.1 eV. The transitions between bands are smeared by 0.1 eV, and their lifetimes, which would smooth peaks and dips, are left out.", "A reflectance is a flat surface's at normal incidence, and the colour is that of its mirror reflection in daylight. They and ε are means over polarisations. The film is free-standing and has that mean ε, and the sunlight is AM1.5G. The sphere is far smaller than the wavelength, and a value for a range is a mean over photon energy.", "The 4f electrons of Er are held in the core, so every transition from or to them is missing.", "The lowest plasmon is taken as the first energy at which ε₁ rises through zero with an ε₂ under 2, or under 5 if that zero is sharp. The strongest peak of energy loss can lie far higher. Over 8 eV ε₁ often grazes zero, so the plasmon can be many eV wide, and another zero could have counted. Its energy hasn't been tested against measurement.", "The remaining notes are on the crystal's structure and ground state.", "Er is calculated as trivalent, with its 4f electrons held in the core, so their moment and levels are left out. Its PAW file is pslibrary's, regenerated with an added f projector that was set by agreement with VASP.", "The ground state's values with spin–orbit coupling are our DFT code's without it, plus the changes that VASP finds in r²SCAN, since our DFT code can't add it with our PAW files that hold 4f electrons in the core."], "values": {"unscreened_plasma_energy_of_free_electrons_eV": 2.38, "least_unscreened_plasma_energy_over_polarisations_eV": 1.34, "polarisation_of_plasmon_and_onset": "along c", "lowest_plasmon_eV": 19.59, "interband_onset_eV": null, "reflectance_percent": {"450 nm": 42, "550 nm": 41, "633 nm": 40, "650 nm": 40}, "permittivity_at_633_nm": {"ε1": 10, "ε2": 12}, "interband_ε2": {"0.5 eV": 21, "0.75 eV": 22, "1 eV": 20, "1.25 eV": 16, "1.5 eV": 12, "2 eV": 12, "3 eV": 13, "5 eV": 10}, "colour_CIELAB": {"L*": 70, "a*": -1, "b*": -1, "C*": 1}, "sunlight_absorbed_by_an_opaque_piece_percent": 56, "daylight_through_a_10_nm_film_percent": 32, "width_of_hyperbolic_range_eV": 0.0, "absorption_of_a_small_sphere_in_water_um2_per_um3": {"400 to 700 nm": 10, "700 to 1350 nm": 5.9}, "mean_interband_ε2_from_800_to_2500_nm": 18}, "structure": {"cell": {"a": 9.108, "b": 11.468, "c": 3.646}, "sites": [["Er", "4g", 0.0573, 0.1302, 0], ["Er", "4g", 0.1766, 0.414, 0], ["Re", "4g", 0.1384, 0.6793, 0], ["B", "4h", 0.0183, 0.2882, 0.5], ["B", "4h", 0.0531, 0.5669, 0.5], ["B", "4h", 0.0999, 0.9721, 0.5], ["B", "4h", 0.1306, 0.8148, 0.5], ["B", "4h", 0.208, 0.2351, 0.5], ["B", "4h", 0.2493, 0.5812, 0.5]], "relaxed_in": "r²SCAN", "starting_structure": "a calculated one from the Materials Project"}, "ground_state": {"method": "r²SCAN", "program": "our DFT code", "energy_above_hull_meV_per_atom": 0, "magnetic_order_without_4f_moments": "none"}, "notes_on_the_results": {"notes": ["The free electrons' plasma energy is 2.38 eV (1.9 along a, 1.3 along b and 3.4 along c). The plasmon is given for light polarised along c, where the crystal conducts best. That polarisation's ε₁ first rises through zero at 0.72 eV, but with an ε₂ of 18 that is too damped to count as a plasmon. The lowest zero that is sharp, or has little loss, is the plasmon at 19.59 eV.", "For light polarised along c, the ε₂ of the transitions between bands is already over 1 at 0.3 eV, the lowest energy that is looked at, so no onset is given. A clear window, in which it stays under 1 just above the plasmon, is looked for only where the plasmon lies under 5 eV.", "At 633 nm, depending on the polarisation, it reflects 43% along a, 42% along b and 35% along c, a contrast of 8 points.", "The absorption of a small sphere of it in water has no strong, clear peak between 0.5 and 5 eV, but rises to 35 μm² per μm³ by 5 eV. The sphere's plasmon needs ε₁ near −3.5 and a small ε₂.", "From 7.52 eV to 8 eV, the highest that is looked at, ε₁ is negative for one polarisation and positive for another, and that is the widest of several such stretches. But to count as hyperbolic it has to be larger in size than ε₂ in both, and no such range is 0.05 eV wide. Within that stretch it comes nearest at 7.80 eV, where ε is 2.3 + 8.3i along a, 1.6 + 7.8i along b and −1.3 + 8.4i along c."]}, "run_times": {"this_property": ["Our DFT code, r²SCAN single point with independent-particle optics (36 atoms, 162 k-points, 298 bands, k·p interpolation between the k-points): 1.9 min on 16 vCPUs (AMD EPYC)."]}}